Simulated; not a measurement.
{"formula": "GaAlCr2O6", "space_group": "R3", "property": "band gap", "method": {"name": "HSE06, without phonons or spin–orbit coupling", "program": "dft", "known_error": "In our tests on 44 magnetic insulators of 3d metals, HSE06 missed the measured gap, mostly an edge of absorption, by 0.7 eV on average, and was usually too wide."}, "notes": ["Excitations within a partly filled d shell can absorb light far below this gap.", "Coordinates of k are in the reciprocal axes of the conventional cell.", "The remaining notes are on the crystal's structure and ground state.", "r²SCAN+U can choose the wrong magnetic order, or give one to a crystal that really has none."], "values": {"band_gap_eV": 4.6, "gap_type": "direct", "valence_top_at": "zone-boundary point k = (0, 0.5, 1)", "conduction_bottom_at": "zone-boundary point k = (0, 0.5, 1)", "least_direct_gap_eV": 4.6, "sizes_of_the_largest_moments_within_atomic_spheres_μB": {"Cr": 2.48}}, "structure": {"cell": {"a": 4.944, "c": 13.372}, "sites": [["Ga", "3a", 0, 0, 0], ["Al", "3a", 0, 0, 0.4953], ["Cr", "3a", 0, 0, 0.2932], ["Cr", "3a", 0, 0, 0.796], ["O", "9b", 0.0318, 0.3501, 0.5588], ["O", "9b", 0.0386, 0.6726, 0.0618]], "relaxed_in": "r²SCAN+U (U = 1 eV on Cr)", "starting_structure": "a calculated one from the Alexandria database"}, "ground_state": {"method": "r²SCAN+U", "program": "dft", "energy_above_hull_meV_per_atom": 20, "band_gap_eV": 3.1, "magnetic_order": "ferromagnetic"}, "notes_on_the_results": {"notes": ["Both edges belong to the majority spin."]}, "run_times": {"this_property": ["HSE06 single point with band energies (10 atoms, 4×4×4 k-mesh, bands at 3 k-points, spin-polarised): 37 s on 16 vCPUs (AMD EPYC)."]}}